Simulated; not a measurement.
{"title": "Sb in place of As, by its depth in GaAs(001)-c(4×4)β, strained by +3.0% in its plane", "sort": "surface segregation", "process": "epitaxy on GaAs from the vapour, or its doping, pretreatment or contamination", "equation": "Sb (deep) + As (shallow) → Sb (shallow) + As (deep)", "surface": "GaAs(001)-c(4×4)β, strained by +3.0% in its plane: blocks of three As dimers on a whole layer of As. It is clean.", "series": [{"series": "surface segregation, as the strain changes (dopant: Sb; its sublattice: anion sites; crystal: GaAs; face: (001)-c(4×4)β; cover: none)", "what_changes": "the strain", "here": "strained by +3.0% in its plane"}, {"series": "surface segregation, as the dopant changes (its sublattice: anion sites; crystal: GaAs; face: (001)-c(4×4)β; cover: none; strain: strained by +3.0% in its plane)", "what_changes": "the dopant", "here": "Sb"}, {"series": "surface segregation, as the face changes (dopant: Sb; its sublattice: anion sites; crystal: GaAs; cover: none; strain: strained by +3.0% in its plane)", "what_changes": "the face", "here": "(001)-c(4×4)β"}], "method": {"slab": "The slab has 14 atomic layers, and was built, before its strain, at the bulk's r²SCAN+rVV10 lattice constants. Its lowest two layers are held, as is the underside's ending of H on three dangling bonds in four. The top's reconstruction and cover were chosen, and weren't tested against others. The dopant was relaxed from the lattice's sites. No other form, such as an interstitial, was searched for. For this record DFT relaxed all but the 28 held atoms of the slab's 122 (Ga₄₈SbAs₆₁H₁₂), in a periodic cell of 11.63 by 11.63 Å at 90° (1.35 nm²) that is 32.5 Å high.", "dft": "Plane-wave PAW DFT in our DFT code, with a cutoff of 510 eV (around which the plane waves fade out), a 2×2 mesh of k-points shifted from Γ by 0.5 and 0.5 of a step, Gaussian smearing of 0.02 eV and a dipole correction. Structures were converged on r²SCAN+rVV10's own forces, to 0.03 eV/Å unless a doubt says otherwise, by our optimiser, in which a learned potential only chooses the next point. Each energy is then a single point with a search for lower electronic states, magnetic ones included. The values in HSE06-D3(BJ), rev-vdW-DF2, RPBE and ωB97M-V are such single points on r²SCAN+rVV10's structures, and not those methods' own minima or saddles. RPBE has no dispersion term, so can put a state that dispersion binds, as it does a large adsorbed molecule, far too high.", "search": "Each slab was relaxed by DFT from the built lattice, with no search for rebuilt forms, so a lower form may exist."}, "known_errors": ["This sort of step missed our check against measurements. Against 6 measured segregation enthalpies on Si(001) and Ge(001), r²SCAN+rVV10 was off by 0.29 eV on average (53% of their mean size), and too low in 4. On the same structures the error was 0.30 eV (53%) in HSE06-D3(BJ), 0.26 eV (47%) in rev-vdW-DF2, 0.28 eV (51%) in RPBE. Of 9 differences over 0.3 eV between those cases, r²SCAN+rVV10 had the right sign in 8, and was off by 0.39 eV (72%) on average. The references are all one laboratory's, from growth that may not have reached equilibrium, and no compound was checked.", "On our structures, mostly of non-metals, VASP's single points repeated 133 of r²SCAN+rVV10's barriers to 0.008 eV on average (1% of their mean size), and 159 reaction energies to 0.012 eV (1%). A finer k-mesh moved such values by under 0.01 eV on average (under 1%), and by 0.17 eV at most.", "Segregation energies can depend more on the k-mesh than that average, where the dopant gives a carrier. A dopant can also give its carrier to the surface's own states, and its energy then needn't have levelled off by the deep reference's layer.", "Energies are electronic ones, extrapolated to no smearing, with no zero-point, thermal or entropy terms and no spin–orbit coupling. They hold for this slab and coverage, and the slab's size wasn't varied for this case."], "values": [{"quantity": "segregation energy to the top atomic layer", "definition": "The neutral slab's energy with the Sb atom there, less that with it in the eighth atomic layer, so it's negative where the shallower site is favoured. There is one Sb atom to 135 Å² of the face, so neither state is the dilute bulk's. Where a layer has several such sites, the lowest counts.", "eV": {"r²SCAN+rVV10": -0.72, "HSE06-D3(BJ)": -0.67, "rev-vdW-DF2": -0.64, "RPBE": -0.66, "ωB97M-V": -0.71}, "agreement": "The slab's 4 methods with dispersion agree on the sign, and span 0.08 eV, or 11% of r²SCAN+rVV10's value. RPBE, without dispersion, has the same sign as r²SCAN+rVV10."}, {"quantity": "segregation energy to the second atomic layer (a fourfold site next to two anions)", "definition": "As for the value before, at this site.", "eV": {"r²SCAN+rVV10": -0.34, "HSE06-D3(BJ)": -0.3, "rev-vdW-DF2": -0.29, "RPBE": -0.31, "ωB97M-V": -0.31}, "agreement": "The slab's 4 methods with dispersion agree on the sign, and span 0.05 eV, or 15% of r²SCAN+rVV10's value. RPBE, without dispersion, has the same sign as r²SCAN+rVV10."}, {"quantity": "segregation energy to the second atomic layer (a threefold site next to one anion)", "definition": "As for the value before, at this site.", "eV": {"r²SCAN+rVV10": -0.43, "HSE06-D3(BJ)": -0.39, "rev-vdW-DF2": -0.4, "RPBE": -0.39, "ωB97M-V": -0.42}, "agreement": "The slab's 4 methods with dispersion agree on the sign, and span 0.04 eV, or 9% of r²SCAN+rVV10's value. RPBE, without dispersion, has the same sign as r²SCAN+rVV10."}, {"quantity": "segregation energy to the fourth atomic layer", "definition": "As for the value before, at this site.", "eV": {"r²SCAN+rVV10": -0.2, "HSE06-D3(BJ)": -0.19, "rev-vdW-DF2": -0.16, "RPBE": -0.17, "ωB97M-V": -0.21}, "agreement": "The slab's 4 methods with dispersion agree on the sign, and span 0.05 eV, or 25% of r²SCAN+rVV10's value. RPBE, without dispersion, has the same sign as r²SCAN+rVV10."}, {"quantity": "segregation energy to the sixth atomic layer", "definition": "As for the value before, at this site.", "eV": {"r²SCAN+rVV10": 0.03, "HSE06-D3(BJ)": 0.04, "rev-vdW-DF2": 0.03, "RPBE": 0.02, "ωB97M-V": 0.04}, "agreement": "The slab's 4 methods with dispersion agree on the sign, and span 0.01 eV."}], "states": {"about": "All of these are r²SCAN+rVV10's, unless a key names another method. An atom's number is its place in the cell, and a bonded neighbour is any atom within about 1.3 times the sum of the covalent radii, which at a saddle can be a mere contact. Bader's charges are left out where their basins were doubtful, and on a slab with covalent bonds between like atoms, where their signs can mislead. Löwdin's are on another scale, and are too positive by the electrons that their orbitals miss, as their mean shows. A slab's gap and edges are those of the whole thin slab at its k-points, surface states and underside included, so they aren't the material's own. Those points omit Γ, so they can overstate even the slab's gap, and serve only to compare states. The dipole is the whole cell's, and is positive where its positive end is on top.", "each": [{"state": "Sb in the top atomic layer", "formula": "Ga₄₈SbAs₆₁H₁₂", "forms_relaxed_by_dft": 2, "bonded_neighbours_Å": {"Sb4": "As11 2.69, As10 2.69, As6 2.75"}, "loewdin_charges_e": {"Sb4": 0.31, "mean of all atoms": 0.02}, "gap_eV": {"r²SCAN+rVV10": 1.25, "HSE06-D3(BJ)": 1.64}, "band_edges_from_the_vacuum_eV": {"r²SCAN+rVV10": {"highest_filled": -5.3, "lowest_empty": -4.06}, "HSE06-D3(BJ)": {"highest_filled": -5.49, "lowest_empty": -3.85}}, "dipole_e_Å": -0.37, "positions_Å": "Sb4 6.29 6.30 24.87; As6 8.24 8.24 24.72; As10 7.32 4.38 23.27; As11 4.38 7.32 23.27"}, {"state": "Sb in the second atomic layer (a fourfold site next to two anions)", "formula": "Ga₄₈SbAs₆₁H₁₂", "forms_relaxed_by_dft": 1, "bonded_neighbours_Å": {"Sb10": "Ga20 2.60, Ga18 2.77, As2 2.67, As4 2.70"}, "loewdin_charges_e": {"Sb10": 0.36, "mean of all atoms": 0.02}, "gap_eV": {"r²SCAN+rVV10": 1.22, "HSE06-D3(BJ)": 1.61}, "band_edges_from_the_vacuum_eV": {"r²SCAN+rVV10": {"highest_filled": -5.37, "lowest_empty": -4.15}, "HSE06-D3(BJ)": {"highest_filled": -5.55, "lowest_empty": -3.94}}, "dipole_e_Å": -0.42, "positions_Å": "As2 9.26 3.48 24.91; As4 6.26 6.49 24.82; Sb10 7.26 4.41 23.41; Ga18 5.58 2.56 22.21; Ga20 8.70 5.80 21.76"}, {"state": "Sb in the second atomic layer (a threefold site next to one anion)", "formula": "Ga₄₈SbAs₆₁H₁₂", "forms_relaxed_by_dft": 1, "bonded_neighbours_Å": {"Sb7": "Ga15 2.66, Ga18 2.67, As1 2.70"}, "loewdin_charges_e": {"Sb7": 0.14, "mean of all atoms": 0.02}, "gap_eV": {"r²SCAN+rVV10": 1.23, "HSE06-D3(BJ)": 1.62}, "band_edges_from_the_vacuum_eV": {"r²SCAN+rVV10": {"highest_filled": -5.37, "lowest_empty": -4.15}, "HSE06-D3(BJ)": {"highest_filled": -5.56, "lowest_empty": -3.94}}, "dipole_e_Å": -0.42, "positions_Å": "As1 5.41 -0.93 24.89; Sb7 4.23 1.31 23.95; Ga15 2.82 -0.09 22.18; Ga18 5.71 2.71 22.23"}, {"state": "Sb in the fourth atomic layer", "formula": "Ga₄₈SbAs₆₁H₁₂", "forms_relaxed_by_dft": 5, "bonded_neighbours_Å": {"Sb25": "Ga33 2.63, Ga19 2.66, Ga18 2.66, Ga36 2.67"}, "loewdin_charges_e": {"Sb25": 0.2, "mean of all atoms": 0.02}, "gap_eV": {"r²SCAN+rVV10": 1.25, "HSE06-D3(BJ)": 1.65}, "band_edges_from_the_vacuum_eV": {"r²SCAN+rVV10": {"highest_filled": -5.39, "lowest_empty": -4.14}, "HSE06-D3(BJ)": {"highest_filled": -5.58, "lowest_empty": -3.93}}, "dipole_e_Å": -0.44, "positions_Å": "Ga18 5.75 2.55 22.34; Ga19 2.55 5.74 22.34; Sb25 4.27 4.27 20.94; Ga33 2.78 2.78 19.36; Ga36 5.74 5.75 19.28"}, {"state": "Sb in the sixth atomic layer", "formula": "Ga₄₈SbAs₆₁H₁₂", "forms_relaxed_by_dft": 2, "bonded_neighbours_Å": {"Sb39": "Ga50 2.60, Ga32 2.60, Ga47 2.61, Ga33 2.62"}, "loewdin_charges_e": {"Sb39": 0.22, "mean of all atoms": 0.02}, "gap_eV": {"r²SCAN+rVV10": 1.23, "HSE06-D3(BJ)": 1.62}, "band_edges_from_the_vacuum_eV": {"r²SCAN+rVV10": {"highest_filled": -5.39, "lowest_empty": -4.15}, "HSE06-D3(BJ)": {"highest_filled": -5.57, "lowest_empty": -3.94}}, "dipole_e_Å": -0.44, "positions_Å": "Ga32 5.85 -0.10 19.42; Ga33 2.77 2.92 19.51; Sb39 4.30 1.44 18.00; Ga47 2.77 -0.13 16.58; Ga50 5.83 2.93 16.50"}, {"state": "Sb in the eighth atomic layer", "formula": "Ga₄₈SbAs₆₁H₁₂", "forms_relaxed_by_dft": 5, "bonded_neighbours_Å": {"Sb58": "Ga66 2.61, Ga67 2.62, Ga49 2.62, Ga52 2.62"}, "loewdin_charges_e": {"Sb58": 0.22, "mean of all atoms": 0.02}, "gap_eV": {"r²SCAN+rVV10": 1.23, "HSE06-D3(BJ)": 1.63}, "band_edges_from_the_vacuum_eV": {"r²SCAN+rVV10": {"highest_filled": -5.39, "lowest_empty": -4.15}, "HSE06-D3(BJ)": {"highest_filled": -5.57, "lowest_empty": -3.94}}, "dipole_e_Å": -0.44, "positions_Å": "Ga49 11.67 2.77 16.72; Ga52 8.58 5.85 16.74; Sb58 10.12 4.32 15.29; Ga66 8.61 2.78 13.80; Ga67 11.63 5.84 13.80"}]}, "run_times": ["r²SCAN+rVV10 relaxation in our DFT code, with the learned potential PET-MAD choosing the steps, 16 runs (122 atoms): 186 to 508 s each on 16 vCPUs (AMD EPYC, Intel Xeon).", "r²SCAN+rVV10 single point in our DFT code, with a search for lower electronic states, 16 runs (122 atoms): 268 to 617 s each on 16 vCPUs (AMD EPYC, AMD EPYC 9755, Intel Xeon, Intel Xeon 6975P-C, Intel Xeon Platinum 8488C).", "rev-vdW-DF2 single point in our DFT code, with a search for lower electronic states, 6 runs (122 atoms): 243 to 575 s each on 16 vCPUs (AMD EPYC, AMD EPYC 9755, Intel Xeon).", "RPBE single point in our DFT code, with a search for lower electronic states, 6 runs (122 atoms): 174 to 430 s each on 16 vCPUs (AMD EPYC, Intel Xeon, Intel Xeon Platinum 8488C).", "HSE06-D3(BJ) single point in our DFT code, with a search for lower electronic states, 4 runs (122 atoms): 37 to 40 s each on one H100.", "ωB97M-V single point in our DFT code, with a search for lower electronic states, 6 runs (122 atoms): 97 to 103 s each on one H100.", "HSE06-D3(BJ) single point in our DFT code, with a search for lower electronic states, 2 runs (122 atoms): 1,479 to 1,624 s each on 32 vCPUs (AMD EPYC 9755)."]}